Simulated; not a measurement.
{"formula": "CoV(PO4)2", "space_group": "P2_1/m", "property": "effective masses", "method": {"name": "r²SCAN+U without spin–orbit coupling or phonons, as the bare bands' conductivity masses, averaged over each edge's carriers at 300 K", "program": "The DFT code and BoltzTraP2 26.3.1"}, "notes": ["A carrier's mass is the harmonic mean over directions.", "The distance to the next band is the least at one k-point, among the states within 0.1 eV of the edge.", "The moments are held in their order, which a real crystal may have lost at 300 K. Another order, even of nearly the same energy, can halve or double a heavy mass.", "Values are capped at 50 mₑ. A heavier mass is only rough, and the interpolation's noise can make it far too light.", "These masses can depend strongly on the U, and with the same U two codes differed by a quarter in one of our tests. Real carriers in such a crystal may hop as small polarons, which are left out.", "Coordinates of k are in the reciprocal axes of the conventional cell.", "The remaining notes are on the crystal's structure and ground state.", "In our tests on oxides, the gap in r²SCAN with a U missed measured ones by 0.5 eV on average, and was about as often too wide as too narrow.", "r²SCAN+U can choose the wrong magnetic order, or give one to a crystal that really has none."], "caution": "Some of these results are doubtful; see the notes after them.", "structure": {"cell": {"a": 4.81, "b": 5.842, "c": 9.783, "beta": 91.32}, "sites": [["Co", "2e", 0.0512, 0.25, 0.2701], ["V", "2e", 0.4714, 0.25, 0.7747], ["P", "2e", 0.5853, 0.25, 0.0935], ["P", "2e", 0.8843, 0.25, 0.5987], ["O", "2e", 0.1952, 0.25, 0.6406], ["O", "2e", 0.2766, 0.25, 0.1035], ["O", "2e", 0.6555, 0.25, 0.9361], ["O", "2e", 0.8503, 0.25, 0.4474], ["O", "4f", 0.2712, 0.5496, 0.3279], ["O", "4f", 0.2679, 0.5407, 0.8395]], "relaxed_in": "r²SCAN+U (U = 2.3 eV on Co and 1 eV on V)", "starting_structure": "a calculated one from the Materials Project"}, "values": {"electron_mass_mₑ": 9.5, "electron_masses_by_direction_mₑ": {"along a": 3.4, "along b": "over 50", "along c": "over 50"}, "electron_density_of_states_mass_mₑ": 9.5, "effective_density_of_conduction_states_at_300_K_per_cm3": 7.4e+20, "conduction_bottom_at": "zone-boundary point k = (0.5, 0.5, −0.5)", "distance_to_the_next_conduction_band_of_its_spin_eV": 0.25, "hole_mass_mₑ": 4.3, "hole_masses_by_direction_mₑ": {"along b": 2.4, "along a": 4.2, "normal to the ab plane": 22}, "hole_density_of_states_mass_mₑ": 4.2, "effective_density_of_valence_states_at_300_K_per_cm3": 2.1e+20, "valence_top_at": "zone-boundary point k = (0, 0.5, 0.5)", "distance_to_the_next_valence_band_of_its_spin_eV": 0.46}, "ground_state": {"method": "r²SCAN+U", "program": "dft", "energy_above_hull_meV_per_atom": 48, "magnetic_order": "antiferromagnetic", "kind_of_order_is_decided_in_this_method": false}, "notes_on_the_results": {"notes": ["Electrons, whose edge lies at the zone-boundary point k = (0.5, 0.5, −0.5): 3.38 mₑ along a, 51 along b and 670 along c, with a harmonic mean of 9.48. Their density-of-states mass, with all bands and valleys, is 9.51 mₑ. At the edge's own wavevector, the next band of its spin lies 0.44 eV higher. Among the states within 0.1 eV of the edge, that vertical distance falls to about 0.25 eV.", "The gap of these bands, 1.04 eV, is well under HSE06's, 2.14, but HSE06 can overstate the gaps of such compounds, so either may be the nearer.", "The remaining notes are on the crystal's structure and ground state.", "The magnetic order is undecided, since the lowest states are too close to rank with confidence.", "The gap depends on the order: in r²SCAN+U and on the same k-points, another state, with a net moment of 2.0 μB per formula unit, has a gap that is 0.11 eV narrower."], "on_the_method": {"known_error": "We have no test on magnets or on bands as narrow as its electrons' and holes', whose masses depend strongly on the functional and the U, and whose real carriers often hop as small polarons."}}, "run_times": {"this_property": ["r²SCAN+U single point with band energies, 4 runs (24 atoms, 144 k-points, spin-polarised): from 48 s (bands at 57 k-points) to 89 s (bands at 320 k-points) on 16 vCPUs (AMD EPYC), summing to 5.1 min.", "BoltzTraP2, band interpolation and Boltzmann transport (24 atoms, 8 bands, 305 irreducible k-points): 4 s on 4 vCPUs (AMD EPYC).", "Together these used 82 vCPU-minutes."]}}